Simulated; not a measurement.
{"formula": "In8As7P", "space_group": "F-43m", "property": "point defect", "of": {"defect": "Mg on In's site", "site": ["In", "16e", 0.6228, 0.6228, 0.6228]}, "method": {"name": "DD-RSH-CAM supercell at one k-point, with the atoms held where r²SCAN+rVV10 left them after a search in PBEsol, and corrected for its size", "program": "VASP 6.6.1, with our DFT code for the band gap and the permittivities, and pydefect 0.10.1 for the correction", "known_error": "Four deep acceptors' levels were 0.4 to 1.2 eV deeper than measured."}, "notes": ["Those differ slightly, which adds to the error of any difference between the runs, and can by itself fail a check.", "Only the nearest neighbours are listed, so longer bonds may be left out.", "A shallow level's depth isn't the hybrid's own, since the model takes its mass and permittivity from the study in r²SCAN."], "caution": "Some of these results are doubtful; see the notes after them.", "structure": {"cell": {"a": 12.114}, "sites": [["In", "16e", 0.1251, 0.1251, 0.1251], ["In", "16e", 0.6228, 0.6228, 0.6228], ["As", "4a", 0, 0, 0], ["As", "24g", 0.5004, 0.25, 0.25], ["P", "4b", 0.5, 0.5, 0.5]], "relaxed_in": "r²SCAN+rVV10", "starting_structure": "an ordered model of a disordered alloy, made by putting other elements into a structure from the Materials Project or the Crystallography Open Database and relaxing it with the learned potential PET-OMat"}, "values": {"host_band_gap_eV": 0.58, "stable_charges": [0, -1], "transition_levels": [{"charges": "0/-1", "above_valence_band_eV": 0.03, "below_conduction_band_eV": 0.56, "kind": "shallow acceptor"}]}, "ground_state": {"method": "r²SCAN+rVV10", "program": "our DFT code", "energy_above_hull_meV_per_atom": 2, "magnetic_order": "none"}, "notes_on_the_results": {"notes": ["Charges from +1 to −1 were calculated, in a supercell of 64 atoms whose images lie 12.1 Å apart. There, at one mean-value k-point, away from Γ, VASP relaxed six defect structures with PBEsol, and then, with r²SCAN+rVV10, the best at each charge that the defect held. A relaxation stops, often at its first step in the second functional, once it is predicted to gain under 4 meV more in the first or 8 meV in the second, and that gain is counted. One that runs out of steps may have up to 50 meV left. The size correction (after Kumagai and Oba) uses a static permittivity of 14.5, from our DFT code's perturbation theory with r²SCAN. That functional gives this crystal a direct gap of only 0.26 eV, so the permittivity is a rough one, from a coarse k-mesh that avoids the points of high symmetry. Of two sites it is on the one that is lowest at a charge of −1, by 0.08 eV in PBEsol. Its other charges were started only there, and on another site its levels may differ.", "VASP then ran DD-RSH-CAM on two of the defect's structures and on the perfect cell, with the atoms held. Those are the states that were stable in r²SCAN or might become so, and the hybrid hasn't tested any other charge. The valence-band top is the perfect cell's highest level, moved by r²SCAN's step from its k-point to the true top, and the gap of 0.6 eV is DD-RSH-CAM's by our DFT code. DD-RSH-CAM's share of exact exchange falls from 100% at short range to 8% at long range, which is the inverse of the crystal's electronic permittivity, and is half way between at 0.4 Å.", "As the Fermi level rises through the gap, the defect's charge goes from 0 to −1. (0/−1) is shallow: no deeper state of its hole was found, and a hydrogen-like model with a calculated band mass of 0.39 free-electron masses binds it by roughly 0.025 eV. No positive state was found to be stable in the gap.", "Counting from the valence-band top, the study from r²SCAN+rVV10's energies, in HSE06's gap of 0.5 eV, has (0/−1) shallow, about 0.025 eV from the valence-band top by a hydrogen-like model.", "At a charge of −1, it has 1 P at 2.51 Å and 3 As at 2.58 Å, where In had 1 P at 2.58 Å and 3 As at 2.64 Å.", "In DD-RSH-CAM some of the charge is in a band at a charge of 0, so that state is left out.", "These further numbers aren't settled. A state at a charge of 0 isn't counted, since some of the charge is in a band. If it is counted, then by DD-RSH-CAM's own states, at 0 and −1, (0/−1) lies 0.09 eV above the valence-band top. The energy of so spread a hole depends on the cell. At its one k-point, the perfect crystal's highest filled level lies 0.16 eV below the valence-band top, and the hole gains up to 0.12 eV by exchange with itself.", "The remaining notes are on the crystal's structure and ground state.", "In r²SCAN+rVV10, a gap as narrow as this crystal's is often half the real one, or less."]}, "run_times": {"this_property": ["Our DFT code, r²SCAN DFPT permittivity and Born charges with their ground state (16 atoms, 5×5×5 k-mesh, 5×5×5 k-mesh for the density and further k-points of its own for the field's response): 91 s on 16 vCPUs (AMD EPYC).", "Our DFT code, RPA@r²SCAN dielectric matrix at one q-point with its ground state (16 atoms, 1 k-point, 1,854 empty bands, 150 eV screening cutoff): 42 s on 16 vCPUs (AMD EPYC).", "Our DFT code, DD-RSH-CAM single point (16 atoms, 4×4×4 k-mesh): 2.1 min on 16 vCPUs (AMD EPYC).", "Our DFT code, DD-RSH-CAM's screened stand-in single point with band energies (16 atoms, 4×4×4 k-mesh, bands at 2 k-points): 2.5 min on 16 vCPUs (AMD EPYC).", "Our DFT code, r²SCAN single point, 2 runs (16 atoms): 9 s (3×3×3 k-mesh) and 18 s (5×5×5 k-mesh) on 4 vCPUs (AMD EPYC).", "Our DFT code, r²SCAN single point with band energies (16 atoms, 4×4×4 k-mesh, bands at 32 k-points): 14 s on 16 vCPUs (AMD EPYC).", "Our DFT code, r²SCAN single point with band energies, 3 runs (16 atoms, 4×4×4 k-mesh): from 13 s (bands at 2 k-points) to 17 s (bands at 4 k-points) on 4 vCPUs (AMD EPYC), summing to 45 s.", "Our DFT code, HSE06 single point (16 atoms, 4×4×4 k-mesh): 1.7 min on 16 vCPUs (AMD EPYC).", "Our DFT code, HSE06 single point with band energies (16 atoms, 4×4×4 k-mesh, bands at 2 k-points): 2.8 min on 16 vCPUs (AMD EPYC).", "Our DFT code, r²SCAN DFPT permittivity and Born charges with their ground state (16 atoms, 3×3×3 k-mesh): 91 s on 16 vCPUs (AMD EPYC).", "Our DFT code, r²SCAN DFPT Γ-point phonons with their ground state (16 atoms, 3×3×3 k-mesh): 12 min on 16 vCPUs (AMD EPYC).", "pydefect, finite-size charge corrections, 6 runs: 2 to 3 s each on 4 vCPUs (Intel Xeon), summing to 13 s.", "Its runs, timed or not, include those on the perfect crystal, and the semilocal search for the defect's structures."]}}